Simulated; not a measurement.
{"formula": "SrPdWO6", "space_group": "P312", "property": "refractive index and optical absorption", "method": {"name": "r²SCAN by independent particles, moved to HSE06's gap, without excitons, local fields, phonons or spin–orbit coupling", "program": "dft", "known_error": "In our tests on 54 crystals with direct gaps over 1.2 eV, it missed the refractive index measured below the gap by 3% on average, while Abbe numbers were about a quarter too high, and absorption near the edge was often only half the measured."}, "notes": ["If p, d or f levels of W form a band edge, spin–orbit coupling mixes them, which can brighten a weak or forbidden transition, though not one that parity forbids, and can shrink the spread between polarisations.", "If this gap lies between the filled and the empty d levels of Pd, excitations within that shell can absorb light far below it.", "The onsets share the error of HSE06's gap. We have no test on such crystals, and in our tests on nine compounds of Pd, Pt or Ir without moments, none an oxide, fluoride or chloride, HSE06 missed the measured gap by 0.3 eV on average, either way.", "Coordinates of k are in the reciprocal axes of the conventional cell.", "The remaining notes are on the crystal's structure and ground state.", "In our tests on compounds of Rh, Ir, Pd, Pt or Au with oxygen or a halogen, the gap in r²SCAN was typically 30 to 50% narrower than HSE06's, which may itself be too wide."], "caution": "Some of these results are doubtful; see the notes after them.", "values": {"refractive_index_at_long_wavelengths": 2.25, "electronic_permittivity": 5.08, "refractive_index_at_589_nm": 2.38, "refractive_index_at_589_nm_by_polarisation": {"across c": 2.48, "along c": 2.16}, "birefringence_at_long_wavelengths": 0.264, "birefringence_at_589_nm": 0.325, "abbe_number": 13, "onset_of_direct_absorption_at_1_per_μm_eV": 3.32, "onset_above_band_gap_eV": 0.14, "onset_of_direct_absorption_at_10_per_μm_eV": 3.54, "direct_absorption_at_589_nm_per_μm": 0, "efficiency_of_an_ideal_solar_cell_0.5_μm_thick_by_direct_absorption_percent": 2.1}, "structure": {"cell": {"a": 5.215, "c": 5.342}, "sites": [["Sr", "1a", 0, 0, 0], ["Pd", "1d", "1/3", "2/3", 0.5], ["W", "1f", "2/3", "1/3", 0.5], ["O", "6l", 0.3824, 0.0112, 0.702]], "relaxed_in": "r²SCAN", "starting_structure": "a calculated one from the Alexandria database"}, "ground_state": {"method": "r²SCAN", "program": "dft", "energy_above_hull_meV_per_atom": 86, "magnetic_order": "none"}, "notes_on_the_results": {"notes": ["Every transition is moved up by 1.26 eV, which makes the least direct gap 3.29 eV, as in HSE06. The band gap in HSE06 is 3.18 eV, and without phonons nothing is absorbed between the two.", "The transition across r²SCAN's least direct gap, at a point near k = (0.66, −0.33, 0.01), is weak: its Kane energy 2|p|²/m is 0.08 eV, as a mean over polarisations (0.00 across c and 0.23 along c). The first transition at that point whose mean Kane energy is 1 eV or more lies 2.61 eV higher.", "Some polarisation reaches 1 per μm at 3.29 eV, and at 3.42 eV all of them do, a spread of 0.13 eV. By axis, it is first reached at 3.42 eV across c and 3.29 eV along c.", "Up to 10 eV, the mean ε₂, smoothed by 0.1 eV, has peaks of 4.9 at 3.9 eV, 9.8 at 5.1 eV, 5.2 at 6.4 eV and 2.5 at 8.6 eV.", "Sunlight (AM1.5G) offers 1.1 mA/cm² above the band gap of 3.18 eV, of which a film 500 nm thick on a mirror, with no reflection at its front, absorbs 0.8 by direct transitions. With only the radiative loss of a perfect absorber with that gap, a film's efficiency would be 2.1%.", "Spin–orbit coupling, which is left out, narrows the least direct gap by 0.09 eV, and may move the onsets by as much."]}, "run_times": {"this_property": ["HSE06 single point with band energies (9 atoms, 81 k-points, bands at 5 k-points): 34 s on 16 vCPUs (AMD EPYC).", "r²SCAN single point with independent-particle optics, 2 runs (9 atoms, 150 k-points): 15 s (1 k-point for the optics, 29 empty bands) and 13 min (43 empty bands, k·p interpolation between the k-points) on 4 vCPUs (AMD EPYC).", "Together these used 63 vCPU-minutes."]}}